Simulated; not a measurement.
{"formula": "Tl2PtBr2Cl2", "space_group": "Pmm2", "property": "band gap", "method": {"name": "HSE06, without phonons or spin–orbit coupling, but for the values that name the coupling", "program": "dft", "known_error": "We have no test on such crystals, and in our tests on nine compounds of Pd, Pt or Ir without moments, none an oxide, fluoride or chloride, HSE06 missed the measured gap by 0.3 eV on average, either way."}, "notes": ["HSE06's band edges were sought on its k-mesh, at points where the ground state's bands lie at or near their edges, and where its own levels pointed to a narrower gap. So a place that symmetry doesn't fix is usually taken from those bands, and is only rough.", "The change that spin–orbit coupling makes to the gap is from HSE06 made self-consistent with it.", "In our tests on five halides of Tl or Pb, HSE06's gap with the coupling was 0.4 to 1.0 eV narrower than the measured one.", "Coordinates of k are in the reciprocal axes of the conventional cell."], "structure": {"cell": {"a": 4.231, "b": 7.213, "c": 7.185}, "sites": [["Tl", "1a", 0, 0, 0], ["Tl", "1b", 0, 0.5, 0.4681], ["Pt", "1c", 0.5, 0, 0.4846], ["Br", "2h", 0.5, 0.2395, 0.7234], ["Cl", "2h", 0.5, 0.2274, 0.2558]], "relaxed_in": "r²SCAN+rVV10", "starting_structure": "a calculated one from the Open Quantum Materials Database"}, "values": {"band_gap_eV": 2.12, "gap_type": "indirect", "valence_top_at": "Γ", "conduction_bottom_at": "zone-boundary point k = (0, 0.5, 0.5)", "least_direct_gap_eV": 2.88, "least_direct_gap_at": "near k = (0.14, 0.5, 0.5)", "band_gap_with_spin_orbit_eV": 2.12, "least_direct_gap_with_spin_orbit_eV": 2.7}, "ground_state": {"method": "r²SCAN+rVV10", "program": "dft", "energy_above_hull_meV_per_atom": 48, "band_gap_eV": 1.28, "band_gap_with_spin_orbit_eV": 1.22, "magnetic_order": "none"}, "run_times": {"this_property": ["HSE06 single point with band energies, 2 runs (7 atoms, bands at 1 k-point): 7 s (64 k-points) and 18 s (16 k-points) on 16 vCPUs.", "HSE06+SOC single point with band energies (7 atoms, 16 k-points, bands at 1 k-point): 22 s on 16 vCPUs (AMD EPYC).", "Together these used 13 vCPU-minutes."]}}